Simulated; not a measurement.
{"formula": "Cs3MnBr5", "space_group": "I4/mcm", "property": "orbital make-up of the electronic states", "method": {"name": "r²SCAN+U+rVV10 (U = 1.7 eV on Mn), with Löwdin's projections of the states", "program": "our DFT code", "known_error": "In our tests on eleven compounds of Cr to Ni, VASP's U, which acts on other orbitals than our DFT code's, gave the d states 1 to 9 points more of the valence edge, in one made the lowest empty state another band's, and moved the d states' centre up by up to 0.4 eV and the anion's p down by up to 0.6 in the five where those were compared, while another choice of orbitals often changes a share by 10 to 60% of itself."}, "notes": ["Our DFT code projects the states on free atoms' orbitals, made orthogonal by Löwdin's method, and our own script averages over energy, so counts and shares are approximate.", "A shell's centre is the mean energy of the middle 80% of its filled states, over all its element's atoms, and its marks are the means around their 10% and 90% points. Its count includes its share of the bonds, so a formally empty shell has one too.", "Energies are from the valence-band top, and states are counted down to −12 eV, or −17 for Cs 5p and Br 4p. A shell may have gaps between its marks, so its centre is a mean and needn't be a level. Weight in a distant band can pull a mark far out, and the centre too.", "The U lowers the filled states of the shell that it acts on and raises the empty ones, so these figures depend on its size.", "The shares of the highest filled and the lowest empty state are means over any states that are degenerate with them. Those within 0.3 eV can differ, since a flatter band nearby can outweigh that state.", "The rest of the states lies in shells that aren't named, such as most elements' outer s, or in no orbital, as between the atoms. At the lowest empty state it is so large that the named shells are a poor description. Most metals' empty p shells aren't projected on, so their neighbours' counts and shares take in part of that weight.", "The empty d shell of Cs isn't projected on, so the other atoms' shares take in part of that weight.", "These states are calculated without spin–orbit coupling, which would split Br 4p and Cs 5p.", "The remaining notes are on the crystal's structure and ground state.", "In our tests on five chlorides and bromides, the gap in r²SCAN with a U was up to 1.5 eV too narrow.", "r²SCAN+U+rVV10 can choose the wrong magnetic order, or give one to a crystal that really has none."], "caution": "The crystal's structure or ground state is in some doubt; see the notes after the results.", "values": {"filled_shells": {"Cs 5p": {"electrons_per_atom": 6.0, "centre_eV": -6.79, "lower_mark_eV": -7.0, "upper_mark_eV": -6.6}, "Mn 3d": {"electrons_per_atom": 5.2, "centre_eV": -2.93, "lower_mark_eV": -3.6, "upper_mark_eV": -0.7}, "Br 4p": {"electrons_per_atom": 5.7, "centre_eV": -1.28, "lower_mark_eV": -2.8, "upper_mark_eV": -0.2}}, "shares_within_0.3_eV_of_the_valence_band_top_percent": {"Br 4p": 95, "Mn 3d": 2, "the rest": 3}, "shares_within_0.3_eV_of_the_conduction_band_bottom_percent": {"Mn 3d": 82, "Br 4p": 5, "the rest": 14}, "shares_of_the_highest_filled_state_percent": {"Br 4p": 92, "Mn 3d": 5, "the rest": 3}, "shares_of_the_lowest_empty_state_percent": {"Br 4p": 5, "the rest": 95}, "other_spins_edge_below_the_valence_band_top_eV": 0.06, "other_spins_edge_above_the_conduction_band_bottom_eV": 0.04, "top_and_bottom_have_opposite_spins": false}, "structure": {"cell": {"a": 9.447, "c": 15.492}, "sites": [["Cs", "4a", 0, 0, 0.25], ["Cs", "8h", 0.1553, 0.6553, 0], ["Mn", "4b", 0, 0.5, 0.25], ["Br", "4c", 0, 0, 0], ["Br", "16l", 0.15, 0.65, 0.3462]], "relaxed_in": "r²SCAN+U+rVV10 (U = 1.7 eV on Mn)", "starting_structure": "a calculated one from the Materials Project"}, "ground_state": {"method": "r²SCAN+U+rVV10", "program": "our DFT code", "energy_above_hull_meV_per_atom": 13, "magnetic_order": "ferromagnetic", "kind_of_order_is_decided_in_this_method": false}, "notes_on_the_results": {"notes": ["The highest energy at which Cs 5p holds most of the states is −6.55 eV, and the next band begins 2.90 eV above that.", "The remaining notes are on the crystal's structure and ground state.", "The magnetic order is undecided, since the lowest states are too close to rank with confidence.", "The gap depends on the order: in r²SCAN+U+rVV10 and on the same k-points, another state, with opposed spins and no net moment, has a gap that is 0.19 eV wider."]}, "run_times": {"this_property": ["Our DFT code, r²SCAN+U+rVV10 single point with density of states (18 atoms, 4×4×4 k-mesh, 7×7×7 k-mesh for the density of states, spin-polarised): 69 s on 16 vCPUs (AMD EPYC)."]}}